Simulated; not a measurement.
{"formula": "Sr2RuO5", "space_group": "Pnma", "property": "Bader charges", "method": {"name": "r²SCAN, with Bader's analysis of the density", "program": "our DFT code", "known_error": "In our tests on over 100 crystals, our DFT code's and VASP's mean charges of an element differed by 0.01 e in the median, and by about 0.3 e at most, in perchlorates, where our DFT code's match a calculation with all the electrons."}, "notes": ["Sites are numbered by element in the order of the structure's list, and are given only where an element's atoms differ by 0.05 e or more.", "A Bader charge is not an oxidation state: in a salt it's usually smaller, and in an alloy it also counts how the atoms share the space.", "Our own script averages the atoms' charges, and gives any maximum of the density on a bond between two like atoms of a non-metal or metalloid to those atoms.", "The remaining notes are on the crystal's structure and ground state.", "r²SCAN can choose the wrong magnetic order, or give one to a crystal that really has none."], "caution": "The crystal's structure or ground state is in some doubt; see the notes after the results.", "structure": {"cell": {"a": 7.058, "b": 5.542, "c": 10.857}, "sites": [["Sr", "4c", 0.0351, 0.25, 0.2062], ["Sr", "4c", 0.3136, 0.25, 0.9167], ["Ru", "4c", 0.3091, 0.25, 0.5638], ["O", "4a", 0, 0, 0], ["O", "4c", 0.2266, 0.25, 0.3971], ["O", "4c", 0.4657, 0.25, 0.6987], ["O", "8d", 0.1504, 0.0056, 0.6144]], "relaxed_in": "r²SCAN", "starting_structure": "a calculated one from the Alexandria database"}, "values": {"mean_charges_e": {"Sr": 1.64, "Ru": 2.21, "O": -1.1}, "charges_of_unlike_sites_e": {"O1": -1.22, "O2": -1.14, "O3": -1.03, "O4": -1.05}, "mean_basin_volumes_Å3": {"Sr": 16.0, "Ru": 9.2, "O": 13.0}}, "ground_state": {"method": "r²SCAN", "program": "our DFT code", "energy_above_hull_meV_per_atom": 14, "magnetic_order": "antiferromagnetic"}, "notes_on_the_results": {"notes": ["The remaining notes are on the crystal's structure and ground state.", "In its magnetic order, a distortion shifts atoms by up to 0.01 Å, which is averaged out in the structure that is given.", "Without a U, the gap in r²SCAN of a compound with moments on an open d shell can be several times too narrow.", "The ground state leaves out spin–orbit coupling, which is strong on Ru, and can change or remove the moments, and with them the order and any gap."]}, "run_times": {"this_property": ["Our DFT code, r²SCAN single point with Bader charges (64 atoms, 54 k-points, spin-polarised): 2.5 min on 16 vCPUs (AMD EPYC)."]}}